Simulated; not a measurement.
{"formula": "Ta2AlC", "space_group": "P6_3/mmc", "property": "the optical frequencies, with the atoms that move in each", "method": {"name": "lattice dynamics at Γ, starting from the crystal as relaxed in LAK", "program": "VASP 6.6.1", "run_in": "LAK", "as_run": ["VASP calculated the vibrations at Γ from displacements in LAK, for the relaxed crystal."], "in_general": "The harmonic frequencies at the zone centre of the primitive cell are calculated in the ground state's own method and magnetic order, for a metal or an insulator. They leave out the longitudinal shift, anharmonicity and the rest of the zone, so they can't show that a crystal is stable. Against 15 or more crystals' measurements, r²SCAN's and HSE06's highest frequency was typically 2 or 3% off, more if soft. Our DFT code gives the force constants, or VASP the forces on displaced atoms, from which our own scripts take them. The scripts impose the crystal's symmetry and the acoustic sum rule, and find the modes."}, "notes": ["VASP calculated the vibrations at Γ from displacements in LAK, for the relaxed crystal."], "structure": {"cell": {"a": 3.093, "c": 14.012}, "sites": [["Ta", "4f", "1/3", "2/3", 0.5903], ["Al", "2c", "1/3", "2/3", 0.25], ["C", "2a", 0, 0, 0]], "relaxed_in": "LAK", "starting_structure": "a calculated one from the Materials Project"}, "values": {"lowest_optical_vibration_at_Γ_in_cm⁻¹": 66, "highest_vibration_at_Γ_without_the_longitudinal_shift_in_cm⁻¹": 667}, "notes_on_the_results": {"notes": ["Optical vibrations at Γ in cm⁻¹, each with the element that has the largest share of its kinetic energy: 66 (×2, 97% Ta), 97 (97% Ta), 113 (×2, 89% Ta), 132 (×2, 100% Ta), 173 (93% Ta), 195 (×2, 93% Al), 197 (×2, 89% Al), 200 (100% Ta), 349 (93% Al), 358 (93% Al), 636 (97% C), 637 (97% C), 666 (×2, 97% C), 667 (×2, 97% C).", "Each element's frequency in cm⁻¹, if one of its atoms moved in every primitive cell, all in step, with the other atoms held, as a root mean square over sites and directions: Ta 145, Al 251 and C 647. That leaves out the forces between an atom and its own copies, the nearest 3.1 Å away, so an atom that moved alone could be far faster. The root mean square of all the frequencies at Γ, with the three acoustic ones as zero, is 362 cm⁻¹."]}, "run_times": {"this_calculation": ["VASP, LAK forces in one displaced cell for Γ phonons, 5 runs (8 atoms, 1,024 k-points): 3.1 to 12 min each on 16 vCPUs, summing to 36 min."]}}